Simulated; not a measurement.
{"formula": "C6H5N3O", "space_group": "P2_1/c", "property": "effective masses", "method": {"name": "r²SCAN+rVV10 without spin–orbit coupling or phonons, as the bare bands' conductivity masses, averaged over each edge's carriers at 300 K", "program": "The DFT code and BoltzTraP2 26.3.1", "known_error": "We have no test on crystals of molecules, whose masses depend strongly on the functional, and whose real carriers often hop as small polarons."}, "notes": ["A carrier's mass is the harmonic mean over directions.", "The distance to the next band is the least at one k-point, among the states within 0.1 eV of the edge.", "Values are capped at 50 mₑ. A heavier mass is only rough, and the interpolation's noise can make it far too light.", "Coordinates of k are in the reciprocal axes of the conventional cell.", "The remaining notes are on the crystal's structure and ground state.", "In a crystal of molecules, the gap in r²SCAN+rVV10 was typically 35 to 45% narrower than by G₀W₀ in our tests."], "values": {"electron_mass_mₑ": 2.5, "electron_masses_by_direction_mₑ": {"at 8° from a": 1.1, "at 8° from the normal to the ab plane": 4.7, "along b": 8.6}, "electron_density_of_states_mass_mₑ": 2.8, "effective_density_of_conduction_states_at_300_K_per_cm3": 1.2e+20, "conduction_bottom_at": "zone-boundary point k = (0.5, 0, 0)", "distance_to_the_next_conduction_band_eV": 0.0, "hole_mass_mₑ": 2.8, "hole_masses_by_direction_mₑ": {"along a": 1.8, "normal to the ab plane": 2.0, "along b": "over 50"}, "hole_density_of_states_mass_mₑ": 3.3, "effective_density_of_valence_states_at_300_K_per_cm3": 1.5e+20, "valence_top_at": "zone-boundary point k = (0.5, 0, 0)", "distance_to_the_next_valence_band_eV": 0.0}, "structure": {"cell": {"a": 4.761, "b": 19.764, "c": 6.814, "beta": 117.01}, "sites": [["C", "4e", 0.0141, 0.1168, 0.0663], ["C", "4e", 0.1103, 0.6912, 0.2318], ["C", "4e", 0.1157, 0.1429, 0.2802], ["C", "4e", 0.1934, 0.0678, 0.0212], ["C", "4e", 0.3393, 0.692, 0.449], ["C", "4e", 0.4531, 0.5765, 0.0883], ["H", "4e", 0.11, 0.7203, 0.0978], ["H", "4e", 0.2337, 0.5578, 0.9568], ["H", "4e", 0.3975, 0.639, 0.7376], ["H", "4e", 0.3902, 0.5149, 0.3095], ["H", "4e", 0.4478, 0.2219, 0.9734], ["O", "4e", 0.135, 0.0414, 0.8405], ["N", "4e", 0.2643, 0.6474, 0.5703], ["N", "4e", 0.3864, 0.1219, 0.4571], ["N", "4e", 0.4616, 0.05, 0.2094]], "relaxed_in": "r²SCAN+rVV10", "starting_structure": "a measured one from the Crystallography Open Database"}, "ground_state": {"method": "r²SCAN+rVV10", "program": "dft", "energy_above_hull_meV_per_atom": 166, "magnetic_order": "none"}, "notes_on_the_results": {"notes": ["Holes, whose edge lies at the zone-boundary point k = (0.5, 0, 0): 1.80 mₑ along a, 2.00 normal to the ab plane and 88 along b, with a harmonic mean of 2.82. Their density-of-states mass, with all bands and valleys, is 3.26 mₑ. At the edge's own wavevector, the next band lies 0.02 eV lower. Among the states within 0.1 eV of the edge, that vertical distance falls to zero."]}, "run_times": {"this_property": ["r²SCAN+rVV10 single point with band energies, 5 runs (60 atoms, 20 k-points): from 14 s (bands at 59 k-points) to 48 s (bands at 320 k-points) on 16 vCPUs, summing to 2.6 min.", "BoltzTraP2, band interpolation and Boltzmann transport (60 atoms, 8 bands, 189 irreducible k-points): 5 s on 4 vCPUs (AMD EPYC).", "Together these used 42 vCPU-minutes."]}}